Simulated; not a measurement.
{"title": "Diffusion of Pt through Nb₄N₃, by Nb vacancies", "series": ["Guests in Nb₄N₃, on the Nb site", "Pt in conducting nitrides, on a metal's site"], "method": "Plane-wave PAW DFT in our DFT code, in a neutral periodic cell of the ideal crystal, of fixed size, at 0 K, with no zero-point energy or spin–orbit coupling. The learned potentials PET-MAD-S 1.6 and PET-OMat-S 1.0 proposed starting structures, and give none of the values. r²SCAN relaxed them with quicker settings: a 2×2×2 k-mesh, a smearing of 0.2 eV, coarser grids, larger cores for a host's late metals, and plane waves that fade out around 390 eV. r²SCAN's energies are single points at those structures, on a 6×6×6 mesh (interpolated from a coarser one) with that cutoff at 570 eV and a search for lower electronic and magnetic states, and are extrapolated from a smearing of 0.1 eV to none. PBEsol, RPBE and optB86b-vdW gave single points on the coarse mesh, with spin only where r²SCAN has moments and with those structures stretched to each one's own lattice, and take r²SCAN's correction for the mesh.", "search": "As the barrier was high, each potential led a search of its own. In the one that is kept, the potential found 34 forms and tried 176 paths between them. Over both, r²SCAN made 61 relaxations, screened the saddles that could matter by single points, and made 41 climbing-image elastic bands, from bent starts. No saddle's vibrations were calculated. The search allows one vacancy, within 5.5 Å of the guest, and at most one host atom on a wrong site, so it leaves out clusters of vacancies. This is diffusion through the perfect lattice, while in a real film grain boundaries are often much faster.", "definitions": "The migration barrier is the highest saddle of the lowest path found on which the guest can travel without end, over the defect's lowest form. The pair has to travel as a whole, so the vacancy must also get round the guest, or leave it and come back. A binding energy is positive where the two attract. The activation energies are the highest saddle over the lone guest on its site, with and without the cost of making the vacancy, and hold at low temperature while few guests are paired. But where a vacancy costs less than the binding energy, most guests on these sites are paired in equilibrium, so the one with equilibrium vacancies counts from the pair, and equals the migration barrier. Clusters aren't allowed for. A guest that prefers another sort of site has to pay that difference too. A removed host atom goes to a reservoir at either of two limits. Each is where the host meets that pure element (body-centred cubic Nb; N₂ gas) or, if that comes first, where the other element's vacancies cost nothing. Each method has its own limits, which are named as in r²SCAN. These are outer bounds, which ignore antisites, the host's other compounds and any that the guest would form. A relaxation volume is by how much the defect would swell the crystal at a fixed shape (which the bulk modulus also assumes), and directions are on the conventional cell's three axes.", "known_errors": "Against measurements, the main method's activation energies with equilibrium vacancies, taken at a pure element's chemical potential or midway between the two and not at these records' narrower limits, were 51% off on average (2.25 eV, and at worst 101% too high, for Mo in MoSi₂) for 10 cases in TiC, ZrC, NbC, NiAl, MoSi₂, TiSi₂, CoSi₂ and TiN, and 9 were too high. That misses our mark for the values. The other functionals erred alike. The cell's size and the search's limits explain a part. The rest, which wasn't tested, is probably that real samples are off stoichiometry, and diffuse by clusters of defects or along boundaries. So diffusion in a real film may be many decades faster. The barrier wasn't checked apart from the other terms. In tests, a final mesh 1.6 times as dense moved 9 barriers by 0.01 eV on average (0.4% of their size, and 0.03 eV at most), and 21 vacancies' formation energies by 0.03 eV on average (1.4% of their size, and 0.13 eV at most). Cells of twice the size moved 14 barriers by 0.09 eV on average (3.0% of their size, and 0.39 eV at most), and 12 vacancies' formation energies by 0.07 eV on average (2.3% of their size, and 0.29 eV at most). VASP in our DFT code's place moved 7 barriers by 0.01 eV on average (0.3% of their size, and 0.02 eV at most), and 4 vacancies' formation energies by 0.01 eV on average (0.3% of their size, and 0.02 eV at most). The search can miss a lower path or form. Of 53 routes that a test searched again, twice as hard and with other potentials, 4 ended with a saddle or a resting form over 0.1 eV lower, and 2 with one that much higher, by up to 23% of the barrier. Binding energies are less sure in proportion. The denser mesh moved 7 of them by 0.03 eV on average (9% of their size, and 0.06 eV at most), and the larger cells moved 10 by 0.04 eV (10%, and 0.14 eV at most).", "host": {"name": "Nb₄N₃", "structure": "Nb₄N₃ type, which is rock salt with ordered vacancies on a quarter of the nitrogen sites", "space_group": "I4/mmm (139)", "r²SCAN lattice constants, Å": [4.396, 4.396, 8.615], "r²SCAN bulk modulus, GPa": 299, "supercell": "112 sites, at least 12.31 Å from their images", "formation energy, eV per atom": {"r²SCAN": -1.13, "PBEsol": -1.17, "RPBE": -0.84, "optB86b-vdW": -1.16}, "r²SCAN mean Bader charges, e": {"Nb": 1.36, "N": -1.82}, "r²SCAN chemical potentials, in eV from the pure elements'": {"Nb-rich (where N vacancies cost nothing)": {"Nb": -0.1, "N": -2.51}, "N-rich (where Nb vacancies cost nothing)": {"Nb": -1.73, "N": -0.34}}}, "values": {"migration barrier, eV": {"r²SCAN": 3.85, "PBEsol": 3.16, "RPBE": 3.43, "optB86b-vdW": 3.31}, "vacancy's formation energy, eV": {"against pure Nb": {"r²SCAN": 1.73, "PBEsol": 2.21, "RPBE": 1.45, "optB86b-vdW": 2.07}, "Nb-rich (where N vacancies cost nothing)": {"r²SCAN": 1.63, "PBEsol": 2.2, "RPBE": 1.37, "optB86b-vdW": 2.05}, "N-rich (where Nb vacancies cost nothing)": {"r²SCAN": 0.0, "PBEsol": 0.16, "RPBE": 0.0, "optB86b-vdW": 0.04}}, "activation energy with equilibrium vacancies, eV": {"Nb-rich (where N vacancies cost nothing)": {"r²SCAN": 4.7, "PBEsol": 4.78, "RPBE": 4.17, "optB86b-vdW": 4.75}, "N-rich (where Nb vacancies cost nothing)": {"r²SCAN": 3.85, "PBEsol": 3.16, "RPBE": 3.43, "optB86b-vdW": 3.31}}, "binding energy of the lowest pair, eV": {"r²SCAN": 0.78, "PBEsol": 0.58, "RPBE": 0.64, "optB86b-vdW": 0.61}, "activation energy at a fixed concentration of vacancies, eV": {"r²SCAN": 3.07, "PBEsol": 2.58, "RPBE": 2.79, "optB86b-vdW": 2.7}, "the path's highest hop that moves the guest": {"in which": "an atom of N moves 3.17 Å and the guest moves 1.35 Å", "its top over the lowest pair, eV": {"r²SCAN": 3.01, "PBEsol": 2.33, "RPBE": 2.55, "optB86b-vdW": 2.47}}, "directions": "That barrier is for travel within the (0 0 1) plane or any equivalent. A vacancy that goes further than 5.5 Å from the guest wasn't tried, and might open more directions at that barrier.", "migration barrier in all three dimensions (an upper bound), eV": {"r²SCAN": 4.07, "PBEsol": 3.6, "RPBE": 3.55, "optB86b-vdW": 3.66}, "agreement": "r²SCAN, PBEsol, RPBE and optB86b-vdW put the migration barrier from 3.16 to 3.85 eV, a spread of 18% of r²SCAN's value."}, "rates": {"about": "Each is log₁₀ of a rate in s⁻¹, as ν exp(−E/kT) with that functional's energy. ν is 10 THz, the frequency in a sine-shaped well of the limiting hop's r²SCAN height, length and mass. That leaves out the entropy and the number of equivalent hops, which can add two or more decades, and an error of 0.1 eV is 0.75 decades at 400 °C.", "one pair's passages over the highest saddle": {"100 °C": {"r²SCAN": -39.0, "PBEsol": -29.7, "RPBE": -33.3, "optB86b-vdW": -31.7}, "400 °C": {"r²SCAN": -15.8, "PBEsol": -10.7, "RPBE": -12.7, "optB86b-vdW": -11.8}, "800 °C": {"r²SCAN": -5.1, "PBEsol": -1.8, "RPBE": -3.1, "optB86b-vdW": -2.5}}}, "the lowest form, in r²SCAN": {"form": "The guest lies off the sites, 1.03 Å from the nearest. Empty sites: Nb (1.0 Å from the guest), Nb (3.1 Å from the guest).", "guest's nearest atoms' distances, Å": {"N": [2.55, 2.55, 2.55, 2.55, 3.28, 3.28, 3.28, 3.28], "Nb": [2.6, 2.6, 2.6, 2.6, 3.27, 3.27, 3.27, 3.28]}, "guest's Bader charge, e": -0.7, "guest's Bader volume, Å³": 20.3, "guest's moment, μB": 0.0, "relaxation volume, Å³": 1.0, "atoms around the guest (x y z from it, Å)": "N 0.00 2.27 1.14; N 2.27 0.00 1.14; N 0.00 -2.27 1.14; N -2.27 0.00 1.14; Nb 0.00 2.37 -1.07; Nb 2.37 0.00 -1.07; Nb 0.00 -2.37 -1.07; Nb -2.37 0.00 -1.07; Nb -2.15 -2.15 1.20; Nb -2.15 2.15 1.20; Nb 2.15 -2.15 1.20; Nb 2.15 2.15 1.20; N -2.20 -2.20 -1.05; N 2.20 -2.20 -1.05; N -2.20 2.20 -1.05; N 2.20 2.20 -1.05; N 0.00 0.00 3.32"}, "the highest saddle, in r²SCAN": {"on a hop in which": "an atom of N moves 3.32 Å", "that atom's nearest atoms' distances, Å": {"Pt": [2.11], "Nb": [2.13, 2.27, 2.36], "N": [2.67, 2.74]}, "guest's nearest atoms' distances, Å": {"N": [2.11, 2.28, 2.5, 2.71], "Nb": [2.58, 2.67, 2.68]}, "guest's Bader charge, e": -0.64, "guest's Bader volume, Å³": 17.4, "guest's moment, μB": 0.0, "relaxation volume, Å³": -1.3, "atoms around the guest (x y z from it, Å)": "N -0.36 1.97 0.68; N 2.16 0.71 -0.22; N -0.19 0.70 -2.39; Nb -0.13 -1.57 2.04; Nb 2.15 -1.57 -0.20; Nb -1.85 0.88 1.73; N -2.60 0.72 -0.30; Nb -0.19 -1.52 -2.30; Nb -2.36 -1.45 -0.19; Nb 2.00 0.72 2.00; N 2.05 -1.51 1.96; Nb 1.97 0.70 -2.46; Nb 1.72 2.80 -0.07; N -2.34 -1.38 1.94; N 2.03 -1.51 -2.35; Nb -2.33 0.71 -2.45"}, "path": {"about": "Energies here are r²SCAN's with the quicker settings, over form A, which is the lowest with the final ones. These hops can be repeated without end, and each round advances the guest by 3.11 Å along [1 -1 0] on average.", "forms": {"A": {"energy, eV": 0.0, "form": "The guest lies off the sites, 1.03 Å from the nearest. Empty sites: Nb (1.0 Å from the guest), Nb (3.1 Å from the guest)."}, "B": {"energy, eV": 0.55, "form": "The guest lies off the sites, 0.83 Å from the nearest. Empty or shared sites: Nb (0.8 Å from the guest), N (2.2 Å from the guest), Nb (3.4 Å from the guest). An atom of N (4.4 Å from the guest) lies off the sites, 2.14 Å from an atom of Nb."}, "C": {"energy, eV": 0.63, "form": "The guest lies off the sites, 1.14 Å from the nearest. Empty or shared sites: N (1.1 Å from the guest), Nb (1.2 Å from the guest), Nb (2.0 Å from the guest). An atom of N (3.7 Å from the guest) lies off the sites, 2.11 Å from an atom of Nb."}, "D": {"energy, eV": 0.44, "form": "The guest lies off the sites, 1.03 Å from the nearest. Empty or shared sites: N (1.0 Å from the guest), Nb (1.3 Å from the guest), Nb (2.0 Å from the guest). An atom of N (3.0 Å from the guest) lies off the sites, 2.11 Å from an atom of Nb."}, "E": {"energy, eV": 1.31, "form": "The guest lies off the sites, 0.96 Å from the nearest. Empty or shared sites: Nb (1.0 Å from the guest), N (1.2 Å from the guest), Nb (3.4 Å from the guest). An atom of N (2.7 Å from the guest) lies off the sites, 2.11 Å from an atom of Nb."}, "F": {"energy, eV": 0.35, "form": "The guest lies off the sites, 1.03 Å from the nearest. Empty or shared sites: N (1.0 Å from the guest), Nb (1.1 Å from the guest), Nb (2.3 Å from the guest). An atom of N (2.5 Å from the guest) lies off the sites, 2.08 Å from an atom of Nb."}, "G": {"energy, eV": 1.22, "form": "The guest is on a site of Nb, 0.52 Å from its centre. Empty site: Nb (2.5 Å from the guest)."}, "H": {"energy, eV": 0.45, "form": "The guest lies off the sites, 1.54 Å from the nearest. Empty sites: Nb (1.5 Å from the guest), Nb (1.8 Å from the guest)."}}, "hops": [{"from": "A", "to": "B", "in which": "an atom of N moves 3.08 Å", "top, eV": 2.87}, {"from": "B", "to": "C", "in which": "an atom of Nb moves 3.04 Å and the guest moves 1.03 Å", "top, eV": 2.86}, {"from": "C", "to": "D", "in which": "the guest moves 0.8 Å", "top, eV": 0.67}, {"from": "D", "to": "E", "in which": "an atom of Nb moves 2.99 Å", "top, eV": 3.33}, {"from": "E", "to": "F", "in which": "an atom of Nb moves 3.07 Å", "top, eV": 3.73}, {"from": "F", "to": "G", "in which": "an atom of N moves 3.32 Å", "top, eV": 3.78}, {"from": "G", "to": "H", "in which": "the guest moves 1.26 Å", "top, eV": 1.24}, {"from": "H", "to": "D", "in which": "an atom of N moves 3.17 Å and the guest moves 1.35 Å", "top, eV": 2.93}, {"from": "D", "to": "C", "in which": "the guest moves 0.8 Å", "top, eV": 0.67}, {"from": "C", "to": "B", "in which": "an atom of Nb moves 3.04 Å and the guest moves 1.03 Å", "top, eV": 2.86}, {"from": "B", "to": "A", "in which": "an atom of N moves 3.08 Å", "top, eV": 2.87}]}, "run_times": ["r²SCAN relaxation of the perfect supercell, in our DFT code (112 atoms): 61 s on 16 vCPUs (AMD EPYC).", "r²SCAN single points at the full cutoff, on the fine mesh with a search for lower electronic states, and on the coarse mesh, in our DFT code, 9 runs (111 to 112 atoms): 46 to 74 s each on one H100.", "single points in PBEsol, RPBE, optB86b-vdW, in our DFT code, 4 runs (111 to 112 atoms): 11 to 40 s each on one H100.", "relaxations of a reference crystal or molecule in each functional, in our DFT code, 8 runs (1 to 7 atoms): 7 to 184 s each on 8 vCPUs (AMD EPYC, AMD EPYC 9755).", "a search for forms and paths with the learned potential PET-OMat-S 1.0, which only proposes structures (111 atoms): 765 s on 8 vCPUs (AMD EPYC).", "a stretch of the search for the lowest path, which is many r²SCAN relaxations and elastic bands, in our DFT code, 2 runs (111 atoms): 377 to 866 s each on one H100.", "a search for forms and paths with the learned potential PET-MAD-S 1.6, which only proposes structures (111 atoms): 2,528 s on 8 vCPUs (AMD EPYC).", "a search for single sites' forms with the learned potential PET-OMat-S 1.0, which only proposes structures, 2 runs (111 to 112 atoms): 146 to 933 s each on 4 vCPUs (AMD EPYC).", "r²SCAN relaxations of one site, in our DFT code, 2 runs (111 to 112 atoms): 372 to 590 s each on 8 vCPUs (AMD EPYC, AMD EPYC 9755)."]}